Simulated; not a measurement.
{"formula": "NiScF6", "space_group": "R-3", "property": "Bader charges", "method": {"name": "r²SCAN+U (U = 2.4 eV on Ni), with Bader's analysis of the density", "program": "our DFT code", "known_error": "In our tests on over 100 crystals, our DFT code's and VASP's mean charges of an element differed by 0.01 e in the median, and by about 0.3 e at most, in perchlorates, where our DFT code's match a calculation with all the electrons."}, "notes": ["A Bader charge is not an oxidation state: in a salt it's usually smaller, and in an alloy it also counts how the atoms share the space.", "Our own script averages the atoms' charges, and gives any maximum of the density on a bond between two like atoms of a non-metal or metalloid to those atoms.", "The remaining notes are on the crystal's structure and ground state.", "In our tests on five chlorides and bromides, the gap in r²SCAN with a U was up to 1.5 eV too narrow. We have tested no fluoride, whose gap may be several eV too narrow.", "r²SCAN+U can choose the wrong magnetic order, or give one to a crystal that really has none."], "structure": {"cell": {"a": 5.159, "c": 13.523}, "sites": [["Ni", "3a", 0, 0, 0], ["Sc", "3b", 0, 0, 0.5], ["F", "18f", 0.06, 0.3454, 0.5861]], "relaxed_in": "r²SCAN+U (U = 2.4 eV on Ni)", "starting_structure": "a calculated one from the Open Quantum Materials Database"}, "values": {"mean_charges_e": {"Ni": 1.95, "Sc": 2.28, "F": -0.71}, "mean_basin_volumes_Å3": {"Ni": 7.0, "Sc": 8.2, "F": 14.7}}, "ground_state": {"method": "r²SCAN+U", "program": "our DFT code", "energy_above_hull_meV_per_atom": 31, "magnetic_order": "antiferromagnetic"}, "run_times": {"this_property": ["Our DFT code, r²SCAN+U single point with Bader charges (16 atoms, 196 k-points, spin-polarised): 21 s on 16 vCPUs (AMD EPYC)."]}}